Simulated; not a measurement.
{"material": "amorphous Hf₅₈Si₃₂Lu₁₀ oxide", "family": "amorphous high-κ oxides", "design": {"base": "Hf", "second": "Lu", "second_percent": 10, "third": "Si", "third_percent": 32, "fourth": null, "fourth_percent": 0, "nitrogen": 0}, "nominal_atomic_percent": {"Hf": 19.66, "Lu": 3.39, "O": 66.1, "Si": 10.85}, "method": "One cell of this glass, which learned potentials quenched from the melt and DFT then relaxed. One cell's values scatter about the glass's. Springs kept the hot anions from pairing. So fast a quench leaves more disorder than a real glass has, and the composition may really crystallise or unmix. VASP then calculated the cells in r²SCAN+rVV10 at one k-point, without spin. A cell counts as relaxed if no force is over 0.15 eV/Å. A learned potential proposes how the ions follow a strain or a field, and directions in which it slides are pinned. That can leave one cell's modulus a fifth too high. The moduli are Voigt's averages, an upper bound. Neighbours are counted within 1.32 times the cation's usual distance to its three nearest anions, and their means are over the cations. The mean bond length averages each kind of bond's median. The formation energy is from the elements' crystals and molecules, whose runs had their own cutoff and k-meshes, with no correction. The electrons' responses are plain r²SCAN's. The spectrum is of independent electrons on a finer mesh, with the empty bands raised by HSE06's shift. Tauc's line is fitted where α is 30,000 to 200,000 per cm, and no gap is given where it ends well below the cells' lowest transitions. The index is at 633 nm, from ε∞ in a finite field, with that spectrum's dispersion.", "check_against_measurements": {"summary": "Against measurements on dense films and bulk glasses of oxides and oxynitrides, this method's mean error, and its root-mean-square error in a change, were: density 1% low and 5% (45 cases); Young's modulus 18% low and 21% (29 cases); index 1% high and 3% (34 cases); dielectric constant κ 3% low and 37% (76 cases); Tauc gap 13% low and 23% (31 cases, and 1 with no value). Over amorphous materials of all sorts, they were 1% high and 2% for 50 bond lengths, and 1% high and 13% for 53 coordination numbers. No formation energy or thermal conductivity was compared.", "properties": {"density": {"bar": "met", "least_change_taken_as_resolved": "12%"}, "Young's modulus": {"bar": "missed, with an error in a change of 21% (23% among films), against a bar of 11% and 64% for predicting no change", "least_change_taken_as_resolved": "26%"}, "refractive index": {"bar": "missed, with an error in a change of 4.1% among films, against a bar of 3.5% and 19% for predicting no change", "least_change_taken_as_resolved": "7%"}, "dielectric constant κ": {"bar": "missed, with an error in a change of 37% (45% among films), against a bar of 15% and 90% for predicting no change", "least_change_taken_as_resolved": "57%"}, "Tauc gap": {"bar": "missed, with an error in a change of 23%, against a bar of 9% and 39% for predicting no change", "least_change_taken_as_resolved": "26%"}, "mean bond length": {"bar": "missed, with an error in a change of 2.7% among films, against a bar of 2% and 22% for predicting no change", "least_change_taken_as_resolved": "4%"}, "mean coordination number": {"bar": "missed, with an error in a change of 13% (15% among films), against a bar of 10% and 69% for predicting no change", "least_change_taken_as_resolved": "17%"}}}, "atoms_in_the_cell": {"Hf": 20, "Lu": 4, "O": 68, "Si": 11}, "density_g_per_cm3": 7.036, "youngs_modulus_gpa": 101.248, "mean_coordination": 5.4, "mean_bond_length_angstrom": 1.994, "formation_energy_ev_per_atom": -3.481, "bulk_modulus_gpa": 89.582, "shear_modulus_gpa": 38.596, "failures": [], "structure_from_the_learned_potential": {"cubic_cell_side_angstrom": 11.037, "positions_angstrom": {"Hf": [[5.587, 2.431, 10.758], [5.893, 4.738, 4.628], [8.603, 6.262, 3.547], [8.579, 3.759, 6.435], [9.807, 6.868, 0.74], [9.338, 5.694, 8.817], [1.999, 1.581, 10.899], [3.004, 3.851, 9.038], [8.328, 3.191, 1.244], [4.378, 7.372, 3.081], [9.524, 1.876, 9.553], [5.033, 10.399, 0.385], [5.848, 4.968, 7.854], [3.532, 6.556, 6.13], [8.085, 0.493, 6.42], [3.879, 7.043, 10.266], [4.654, 1.092, 7.864], [6.615, 5.905, 0.711], [10.645, 9.542, 3.109], [1.161, 5.722, 3.492]], "Lu": [[1.05, 1.382, 7.499], [6.05, 1.138, 3.422], [6.486, 8.789, 5.25], [10.117, 7.52, 6.071]], "O": [[2.376, 7.17, 3.006], [1.389, 3.575, 10.514], [8.669, 5.141, 1.737], [8.7, 9.761, 2.66], [10.83, 5.841, 7.338], [10.067, 3.332, 0.2], [5.193, 0.612, 9.848], [10.816, 5.733, 10.27], [1.716, 5.366, 5.594], [10.529, 2.762, 3.262], [9.589, 1.233, 7.649], [1.844, 3.915, 3.163], [7.873, 7.445, 1.666], [10.271, 7.554, 2.572], [1.0, 10.388, 7.048], [6.469, 3.607, 6.446], [1.435, 3.672, 7.691], [6.376, 6.103, 3.148], [2.351, 8.17, 10.996], [7.175, 9.719, 0.619], [4.044, 5.647, 4.301], [6.149, 8.928, 2.986], [2.017, 7.949, 6.362], [4.098, 7.536, 8.159], [8.065, 4.766, 4.744], [10.591, 3.626, 5.989], [0.187, 8.954, 4.947], [9.249, 0.349, 10.925], [5.69, 5.781, 9.853], [0.416, 1.305, 9.613], [2.767, 5.559, 9.953], [2.467, 10.199, 4.864], [5.118, 8.909, 9.956], [10.167, 0.278, 4.022], [6.841, 10.852, 4.972], [9.191, 7.673, 8.14], [5.708, 1.011, 1.266], [7.707, 2.425, 10.509], [1.61, 1.61, 4.422], [4.559, 10.144, 7.579], [9.331, 3.691, 8.519], [5.086, 3.137, 8.819], [3.883, 9.231, 1.784], [1.351, 1.725, 1.722], [8.591, 2.042, 5.148], [8.286, 7.682, 4.884], [7.865, 5.44, 7.497], [3.323, 1.27, 6.295], [4.854, 6.828, 1.054], [2.921, 10.762, 0.159], [4.497, 8.115, 4.96], [0.325, 5.349, 1.527], [5.627, 6.171, 6.268], [6.641, 1.062, 7.513], [9.647, 8.728, 0.03], [1.096, 9.732, 1.833], [3.797, 4.958, 7.487], [6.54, 8.449, 7.667], [4.075, 0.787, 3.699], [5.812, 3.11, 3.68], [8.039, 9.835, 9.259], [8.582, 9.58, 6.669], [8.268, 1.747, 2.624], [8.256, 6.233, 10.468], [3.659, 2.793, 10.999], [10.425, 6.03, 4.511], [6.414, 3.941, 0.978], [2.812, 1.671, 8.817]], "Si": [[1.138, 2.485, 3.129], [0.659, 4.627, 6.612], [2.428, 9.383, 1.011], [8.105, 8.837, 8.022], [2.953, 0.718, 4.787], [5.049, 8.832, 8.32], [7.466, 8.967, 2.086], [8.639, 9.947, 10.761], [0.265, 4.454, 0.161], [1.523, 9.409, 5.902], [9.441, 1.669, 3.775]]}}, "structure_relaxed_by_dft": {"cubic_cell_side_angstrom": 11.017, "positions_angstrom": {"Hf": [[5.59, 2.436, 10.751], [5.862, 4.728, 4.602], [8.587, 6.253, 3.547], [8.528, 3.754, 6.415], [9.795, 6.856, 0.743], [9.311, 5.663, 8.815], [2.017, 1.579, 10.878], [3.002, 3.843, 9.01], [8.318, 3.191, 1.249], [4.346, 7.372, 3.054], [9.503, 1.867, 9.541], [5.018, 10.387, 0.37], [5.827, 4.991, 7.834], [3.502, 6.54, 6.101], [8.106, 0.475, 6.422], [3.866, 7.031, 10.242], [4.686, 1.118, 7.845], [6.604, 5.903, 0.728], [10.616, 9.519, 3.096], [1.155, 5.707, 3.481]], "Lu": [[1.016, 1.384, 7.493], [6.065, 1.1, 3.411], [6.446, 8.742, 5.254], [10.122, 7.51, 6.083]], "O": [[2.348, 7.172, 2.983], [1.399, 3.57, 10.486], [8.663, 5.135, 1.744], [8.676, 9.76, 2.652], [10.794, 5.801, 7.334], [10.047, 3.332, 0.19], [5.171, 0.618, 9.823], [10.794, 5.722, 10.251], [1.699, 5.344, 5.576], [10.512, 2.757, 3.262], [9.626, 1.206, 7.637], [1.85, 3.905, 3.155], [7.865, 7.439, 1.664], [10.251, 7.536, 2.583], [1.005, 10.355, 7.043], [6.425, 3.606, 6.427], [1.432, 3.662, 7.67], [6.363, 6.086, 3.12], [2.343, 8.153, 10.976], [7.148, 9.697, 0.615], [4.012, 5.634, 4.27], [6.13, 8.911, 2.994], [1.973, 7.912, 6.339], [4.086, 7.527, 8.121], [8.032, 4.76, 4.737], [10.551, 3.589, 5.976], [0.189, 8.955, 4.925], [9.219, 0.371, 10.943], [5.677, 5.793, 9.828], [0.416, 1.32, 9.62], [2.746, 5.559, 9.908], [2.491, 10.18, 4.87], [5.105, 8.893, 9.935], [10.144, 0.267, 4.041], [6.809, 10.824, 5.019], [9.173, 7.638, 8.165], [5.722, 1.008, 1.251], [7.698, 2.429, 10.493], [1.607, 1.602, 4.429], [4.597, 10.143, 7.546], [9.273, 3.668, 8.494], [5.097, 3.148, 8.803], [3.869, 9.216, 1.787], [1.348, 1.713, 1.717], [8.567, 2.031, 5.149], [8.276, 7.674, 4.881], [7.832, 5.437, 7.482], [3.395, 1.286, 6.252], [4.833, 6.817, 1.048], [2.916, 10.741, 0.154], [4.441, 8.096, 4.938], [0.329, 5.34, 1.527], [5.612, 6.183, 6.227], [6.699, 1.091, 7.549], [9.627, 8.717, 0.039], [1.083, 9.728, 1.826], [3.786, 4.951, 7.452], [6.544, 8.417, 7.671], [4.052, 0.785, 3.634], [5.828, 3.093, 3.653], [8.03, 9.837, 9.249], [8.611, 9.546, 6.676], [8.254, 1.741, 2.628], [8.239, 6.205, 10.463], [3.662, 2.802, 10.981], [10.405, 6.006, 4.509], [6.409, 3.94, 0.973], [2.824, 1.672, 8.793]], "Si": [[1.142, 2.473, 3.127], [0.64, 4.599, 6.588], [2.416, 9.37, 1.01], [8.105, 8.817, 8.028], [2.967, 0.722, 4.768], [5.046, 8.82, 8.3], [7.443, 8.957, 2.084], [8.619, 9.942, 10.761], [0.276, 4.445, 0.158], [1.522, 9.391, 5.883], [9.426, 1.664, 3.779]]}}, "run_times": ["melt and quench on the learned potential PET-MAD-S 1.6 (with VASP's single points, to correct its pressure), 6 runs (98 to 103 atoms): 7,475 to 9,192 s each on 4 vCPUs (AMD EPYC).", "r²SCAN+rVV10 relaxation in VASP, 6 runs (98 to 103 atoms): 623 to 1,482 s each on 16 vCPUs (AMD EPYC, Intel Xeon).", "r²SCAN response to a field in VASP, 4 runs (98 to 103 atoms): 1,485 to 2,884 s each on 16 vCPUs (AMD EPYC, Intel Xeon).", "r²SCAN+rVV10 force constants in VASP, 4 runs (98 to 103 atoms): 871 to 1,420 s each on 16 vCPUs (AMD EPYC).", "r²SCAN+rVV10 elastic constants in VASP, 6 runs (98 to 103 atoms): 1,162 to 3,311 s each on 16 vCPUs (AMD EPYC).", "HSE06 levels in VASP, 4 runs (98 to 103 atoms): 309 to 534 s each on 16 vCPUs (AMD EPYC, Intel Xeon).", "r²SCAN optical spectrum in VASP, 4 runs (98 to 103 atoms): 914 to 1,498 s each on 16 vCPUs (AMD EPYC)."]}